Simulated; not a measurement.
{"what": "The least recoil energy that knocks Br off a surface, as in sputtering and in the ion step of plasma atomic layer etching", "surface": "β-Si₃N₄(0001) with 6.0 NH₂ and 6.0 NH per nm², then modified (NH₂ replaced by Br: 1 in the cell, or 0.7 per nm²)", "kick": "It's given to the Br atom, along the outward normal.", "series": "Other records change the material, its ending, the modifier, its coverage, the kicked atoms or the angle.", "method": "Born–Oppenheimer molecular dynamics in plane-wave PAW DFT, with r²SCAN in VASP, a cutoff of 400 eV and no dipole correction. It has Γ alone, Gaussian smearing of 0.08 eV, whose free energy it follows, and the PAW files Br, H, N and Si.", "search": "The kicked atoms are given one common velocity, and the rest start still, at 0 K. Velocity Verlet moves them on VASP's forces, with no thermostat and a time step that keeps each move under about 0.1 Å. As bonds stretch, the electrons are solved again from spin-polarised starts, and a lower state is taken. A trial near the threshold then goes back to about where that state became the lower. The energy that it still gains is added to the outward motion of the kicked atoms and their ligands. A trial ends once the leading atom has turned back, or has come clear, with whatever it carries, by 2.5 Å more than the covalent radii's sum and at least 4 Å, or by 0.8 Å less once it's over the whole slab and pulled by under 0.2 eV/Å. One that does neither in 1.6 ps or 700 steps, or that nears the slab's next image, counts as not leaving. One that is clear counts as leaving if it has energy to spare. That is its kinetic energy along the normal, less the binding that remains and the numerical drift of the total energy, of which a hot molecule, or one with atoms that weren't kicked, is charged only its rise's share. The binding comes from the slab and the fragment calculated apart, each neutral and as it stands. Kicks are tried until one that takes it off and one that doesn't lie within 6%. That assumes that a stronger kick never does less, which can fail where the atom runs into others or can take them with it. Where that seemed likely, a weaker kick was tried too.", "limits": "This is one site and one direction, and counts only the first flight. What leaves is taken to be neutral, and the electrons stay in their lowest state that was found. Their total spin is free to change, which a real flight may be too quick for, and would then cost more. There are no vibrations, which would spread the threshold, and no spin–orbit coupling, which would lower it for a heavy open-shell atom. It isn't the ion energy at which sputtering begins, since an ion passes on only part of its energy, and that has to be turned outwards.", "check_against_measurements": "Three thresholds in r²SCAN were checked against electron-beam damage. A threshold's largest part is the energy to free an atom, which was checked by 24 elements' cohesive energies, without zero-point or spin–orbit terms. In r²SCAN those are a mean of 0.36 eV (6%) off, and the differences between elements 0.51 eV (25%), of which 94% have the right sign. The three thresholds meet the marks that were set beforehand, and those differences miss theirs, of 20%. Neither check has a surface of this sort, so it's unchecked.", "slab": "BrH₄₃N₆₈Si₄₅, over 150 Å². The slab was cut from the bulk crystal, with five atomic planes. Its lowest layers are held at the bulk's places, and their cut bonds are capped with H. Its top was annealed with the learned potential PET-MAD-S 1.6, and r²SCAN+rVV10 then chose among several forms. Of the surface before its modification: The crystal's own narrow channels run straight through the slab, to its held back. The modified layer is the lowest, in r²SCAN+rVV10 in our DFT code, of those that learned potentials proposed after 4,317 trial structures. A plasma leaves a layer that is less ordered, and often thicker. Its lattice is r²SCAN+rVV10's, from our DFT code. Its free atoms were relaxed in r²SCAN in VASP, to a largest force of 0.04 eV/Å.", "threshold_in_r²SCAN": {"eV": 5.81, "between_eV": [5.748, 6.064], "found": "where the spare energy vanishes, by interpolation", "the_Br_leaves_just_above_it_as": "Br", "ratio_to_the_frozen_removal_energy": 1.33}, "doubts": ["Some of these results are doubtful; see the notes after them."], "the_kicked_atoms": {"about": "In r²SCAN, before the kick. Bonds are judged by distance, up to 1.25 times the covalent radii's sum, but none is counted between a compound's cations, and only one for an H on a non-metal. Bader's charges scatter by about 0.1 e between like atoms.", "kicked_mass_Da": 79.9, "depth_of_the_Br_under_the_highest_atom_Å": 0.28, "bonds_to_the_rest_Å": {"Br–Si": [2.29]}, "Bader_charges_e": {"the_kicked_Br": -0.73, "mean_of_the_atoms_that_hold_it": {"Si": 2.97}}, "the_slab's_gap_on_these_k_points_eV": 4.2}, "frozen_removal_energy": {"about": "The energy to take the kicked atoms far away with every atom frozen, theirs and the slab's, as single points on the r²SCAN structure. The slab and the free atoms are each neutral, and each the lowest that a few starting spins led to. The other methods start from r²SCAN's electronic states, and only rVV10 has long-range dispersion. Nothing relaxes, so it's more than a desorption energy.", "eV": {"r²SCAN": 4.36, "r²SCAN+rVV10": 4.52, "PBEsol": 4.55, "RPBE": 3.88, "HSE06": 4.25}, "the_methods": "agree that it costs energy", "spread_eV": 0.67, "spread_%_of_r²SCAN's": 15.3, "moments_in_r²SCAN_μB": {"free Br": 1, "the slab that is left": 1.0}}, "trials_in_r²SCAN": [{"kick_eV": 5.748, "outcome": "Br comes clear, but would fall back", "after_fs": 81, "steps_calculated": 54, "highest_rise_Å": 2.48, "kinetic_energy_along_the_normal_eV": 2.71, "binding_that_remains_eV": 2.76, "spare_eV": -0.06, "drift_of_the_total_energy_%_of_the_kick": 0.3}, {"kick_eV": 6.064, "outcome": "Br leaves", "after_fs": 79, "steps_calculated": 53, "highest_rise_Å": 2.52, "kinetic_energy_along_the_normal_eV": 3.0, "binding_that_remains_eV": 2.73, "spare_eV": 0.25, "drift_of_the_total_energy_%_of_the_kick": 0.4}, {"kick_eV": 6.397, "outcome": "Br leaves", "after_fs": 76, "steps_calculated": 51, "highest_rise_Å": 2.52, "kinetic_energy_along_the_normal_eV": 3.33, "binding_that_remains_eV": 2.68, "spare_eV": 0.62, "drift_of_the_total_energy_%_of_the_kick": 0.4}], "the_slowest_flight_that_left": {"about": "In r²SCAN, after the kick of 6.064 eV. The rise, the kinetic energy and the pull are along the normal, for the centre of mass of the kicked atoms with any ligands that hung on them, less any that have broken away. Their moment is that within the PAW spheres, which hold only part of it.", "columns": ["fs", "rise_Å", "kinetic_energy_eV", "the_cell's_potential_energy_eV", "pull_back_eV_per_Å", "moment_μB"], "rows": [[14.8, 0.55, 5.37, 0.67, 1.79, 0.0], [28.3, 1.02, 4.55, 1.45, 1.64, 0.0], [44.8, 1.54, 3.8, 2.14, 1.2, 0.0], [61.3, 2.03, 3.33, 2.53, 0.79, 0.0], [79.3, 2.52, 3.0, 2.82, 0.56, 0.0]], "hardest_pull_eV_per_Å": 1.81, "at_a_rise_of_Å": 0.71, "as_Br_comes_clear": {"angle_from_the_normal_deg": 6, "kinetic_energy_of_its_sideways_motion_eV": 0.03, "kinetic_energy_of_the_slab_eV": 0.24, "largest_move_of_an_atom_of_the_slab_Å": 0.3}}, "least_energy_of_a_particle_that_could_give_the_kick": {"about": "By the kinematics of one elastic head-on collision, from the r²SCAN threshold. They hold only for one direct hit from behind the atom, as by an electron that has crossed a thin foil, and aren't thresholds for a plasma's ions.", "an_ion_eV": {"He": 32.0, "Ne": 9.02, "Ar": 6.54, "Kr": 5.81, "Xe": 6.18}, "an_electron_keV": 180.0}, "tests_of_the_method": {"The frozen removal energy in r²SCAN on a shifted 2×2 mesh": {"eV": 4.36, "difference_eV": 0.0, "difference_%": 0.0}}, "structure": {"about": "In Å, with atoms counted from 0.", "cell": [[13.158, 0.0, 0.0], [-6.579, 11.395, 0.0], [0.0, 0.0, 23.3]], "symbols": ["Si", "Si", "Si", "Si", "Si", "Si", "Si", "Si", "Si", "N", "N", "N", "N", "N", "N", "N", "N", "N", "N", "N", "N", "Si", "Si", "Si", "Si", "Si", "Si", "Si", "Si", "Si", "N", "N", "N", "N", "N", "N", "N", "N", "N", "N", "N", "N", "H", "H", "H", "H", "H", "H", "H", "H", "H", "H", "H", "H", "H", "H", "H", "H", "H", "H", "Si", "Si", "Si", "Si", "Si", "Si", "Si", "Si", "Si", "N", "N", "N", "N", "N", "N", "N", "N", "N", "N", "N", "N", "Si", "Si", "Si", "Si", "Si", "Si", "Si", "Si", "Si", "N", "N", "N", "N", "N", "N", "N", "N", "N", "N", "N", "N", "Si", "Si", "Si", "Si", "Si", "Si", "Si", "Si", "Si", "N", "N", "N", "N", "N", "N", "N", "N", "N", "N", "N", "N", "H", "H", "H", "H", "H", "N", "H", "H", "N", "H", "N", "N", "N", "H", "H", "H", "N", "H", "N", "H", "H", "H", "H", "H", "H", "N", "H", "H", "Br", "H", "H", "H", "H", "H"], "positions": [[1.52, 2.207, 3.197], [1.52, 9.804, 3.197], [8.099, 6.006, 3.197], [3.908, 4.011, 3.197], [10.487, 0.212, 3.197], [-2.672, 7.809, 3.197], [1.152, 5.177, 3.197], [7.731, 1.378, 3.197], [7.731, 8.975, 3.197], [2.193, 3.798, 3.197], [8.772, 0.0, 3.197], [-4.386, 7.597, 3.197], [-0.203, 9.989, 3.197], [6.376, 6.19, 3.197], [-0.203, 2.392, 3.197], [4.609, 2.426, 3.197], [4.609, 10.023, 3.197], [-1.97, 6.225, 3.197], [-4.406, 10.375, 3.197], [2.173, 6.577, 3.197], [8.752, 2.779, 3.197], [5.059, 1.591, 4.649], [5.059, 9.188, 4.649], [-1.52, 5.39, 4.649], [-3.908, 11.183, 4.649], [2.672, 7.384, 4.649], [9.251, 3.586, 4.649], [-1.152, 10.017, 4.649], [5.427, 6.218, 4.649], [-1.152, 2.42, 4.649], [4.386, 0.0, 4.649], [4.386, 7.597, 4.649], [-2.193, 3.798, 4.649], [0.203, 5.205, 4.649], [6.782, 1.406, 4.649], [6.782, 9.003, 4.649], [1.97, 1.372, 4.649], [1.97, 8.969, 4.649], [8.549, 5.171, 4.649], [4.406, 4.818, 4.649], [10.985, 1.02, 4.649], [-2.173, 8.617, 4.649], [4.546, 1.866, 2.36], [4.546, 9.463, 2.36], [-2.033, 5.664, 2.36], [-3.89, 10.602, 2.359], [2.69, 6.803, 2.359], [9.268, 3.005, 2.359], [-0.657, 10.323, 2.36], [5.922, 6.525, 2.36], [-0.657, 2.727, 2.36], [1.971, 1.461, 2.0], [1.971, 9.058, 2.0], [8.55, 5.26, 2.0], [4.328, 4.775, 2.0], [10.907, 0.976, 2.0], [-2.251, 8.573, 2.0], [0.28, 5.159, 2.0], [6.859, 1.361, 2.0], [6.859, 8.958, 2.0], [1.509, 2.208, 6.102], [1.504, 9.802, 6.101], [8.085, 6.008, 6.102], [3.914, 3.998, 6.102], [10.489, 0.2, 6.098], [-2.664, 7.796, 6.102], [1.159, 5.189, 6.103], [7.737, 1.39, 6.101], [7.74, 8.988, 6.102], [2.193, 3.799, 6.128], [8.771, -0.001, 6.126], [-4.386, 7.597, 6.129], [-0.22, 9.986, 6.096], [6.359, 6.189, 6.095], [-0.22, 2.384, 6.094], [4.62, 2.413, 6.095], [4.621, 10.013, 6.098], [-1.96, 6.211, 6.095], [-4.399, 10.391, 6.095], [2.181, 6.59, 6.093], [8.76, 2.791, 6.096], [5.073, 1.587, 7.557], [5.082, 9.177, 7.553], [-1.5, 5.386, 7.558], [-3.911, 11.2, 7.556], [2.665, 7.395, 7.557], [9.248, 3.606, 7.553], [-1.166, 10.002, 7.557], [5.415, 6.203, 7.556], [-1.156, 2.415, 7.557], [4.387, -0.001, 7.649], [4.386, 7.596, 7.649], [-2.193, 3.799, 7.649], [0.218, 5.217, 7.556], [6.794, 1.418, 7.553], [6.798, 9.015, 7.557], [1.965, 1.381, 7.552], [1.951, 8.969, 7.553], [8.533, 5.178, 7.556], [4.412, 4.799, 7.557], [10.983, 1.008, 7.567], [-2.17, 8.598, 7.557], [1.542, 2.205, 9.02], [1.53, 9.79, 9.019], [8.116, 6.008, 9.021], [3.9, 4.026, 9.023], [10.45, 0.189, 8.983], [-2.681, 7.825, 9.024], [1.141, 5.154, 9.026], [7.715, 1.362, 9.017], [7.724, 8.961, 9.025], [2.197, 3.797, 9.182], [8.761, -0.007, 9.141], [-4.386, 7.596, 9.185], [-0.161, 10.003, 8.94], [6.422, 6.216, 8.936], [-0.144, 2.41, 8.916], [4.572, 2.454, 8.942], [4.569, 10.044, 8.941], [-2.012, 6.255, 8.936], [-4.41, 10.325, 8.933], [2.166, 6.523, 8.936], [8.742, 2.725, 8.928], [4.15, 1.82, 9.626], [-3.667, 10.307, 9.635], [9.399, 2.83, 9.699], [-0.502, 10.673, 9.633], [6.077, 6.89, 9.624], [2.101, 1.378, 10.429], [2.027, 1.934, 11.274], [1.727, 0.449, 10.585], [4.337, 4.93, 10.427], [3.891, 4.625, 11.284], [0.152, 5.099, 10.435], [6.744, 1.282, 10.437], [6.726, 8.896, 10.432], [7.221, 8.639, 11.279], [6.098, 9.672, 10.605], [5.318, 5.138, 10.571], [2.111, 8.991, 10.427], [6.063, 2.016, 10.585], [8.657, 5.175, 10.436], [8.252, 4.268, 10.632], [0.626, 4.816, 11.284], [-0.487, 5.866, 10.602], [-2.386, 5.618, 9.64], [2.149, 9.556, 11.268], [1.806, 8.045, 10.613], [-2.243, 8.72, 10.432], [-1.263, 8.922, 10.582], [-2.699, 8.423, 11.287], [11.02, 1.091, 11.011], [8.664, 5.749, 11.272], [7.255, 1.063, 11.285], [2.918, 6.488, 9.628], [10.749, -1.984, 9.639], [-0.536, 2.947, 9.689]], "held_atoms": [0, 1, 2, 3, 4, 5, 6, 7, 8, 9, 10, 11, 12, 13, 14, 15, 16, 17, 18, 19, 20, 21, 22, 23, 24, 25, 26, 27, 28, 29, 30, 31, 32, 33, 34, 35, 36, 37, 38, 39, 40, 41, 42, 43, 44, 45, 46, 47, 48, 49, 50, 51, 52, 53, 54, 55, 56, 57, 58, 59], "kicked_atoms": [151], "direction_of_the_kick": [0, 0, 1], "moves_of_over_0.2_Å_by_the_end_of_the_trial_at_6.064_eV": {"Si 106": [-0.06, -0.09, -0.19], "H 136": [0.01, -0.22, 0.0], "H 137": [0.18, 0.03, 0.24], "H 143": [-0.14, -0.26, -0.02], "Br 151": [-0.08, -0.11, 2.52], "H 156": [-0.07, -0.15, 0.12]}}, "notes_on_the_results": {"doubts": ["At 6.064 eV, Br came clear with no moment, though it has an odd number of electrons when neutral. So it's probably an ion there, and the binding that remains, 2.73 eV (45% of the kick), includes the cost of making it neutral. As an ion, it may leave after a weaker kick."]}, "run_times": ["r²SCAN relaxation in VASP (157 atoms): 462 s on 32 vCPUs (Intel Xeon).", "single point in VASP (r²SCAN), 7 runs (156 to 157 atoms): 71 to 412 s each on 32 vCPUs (AMD EPYC).", "single points of a free atom or molecule in VASP, in several spin states (r²SCAN) (1 atoms): 54 s on 16 vCPUs (AMD EPYC).", "a leg of a r²SCAN trajectory in VASP, 3 runs (157 atoms): 1,866 to 2,844 s each on 32 vCPUs (AMD EPYC, Intel Xeon).", "single points in VASP (r²SCAN, r²SCAN+rVV10, PBEsol, RPBE), 2 runs (156 to 157 atoms): 173 to 296 s each on 32 vCPUs (AMD EPYC).", "single points of a free atom or molecule in VASP, in several spin states (r²SCAN, r²SCAN+rVV10, PBEsol, RPBE) (1 atoms): 83 s on 16 vCPUs (AMD EPYC).", "r²SCAN single point in VASP, with Bader's charges by critic2 (157 atoms): 172 s on 32 vCPUs (AMD EPYC).", "single points in VASP (r²SCAN, HSE06), 2 runs (156 to 157 atoms): 536 to 951 s each on 32 vCPUs (AMD EPYC, Intel Xeon).", "single points of a free atom or molecule in VASP, in several spin states (r²SCAN, HSE06) (1 atoms): 62 s on 16 vCPUs (Intel Xeon)."]}